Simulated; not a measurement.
{"formula": "NiAs", "space_group": "P6_3/mmc", "property": "Bader charges", "method": {"name": "r²SCAN, with Bader's analysis of the density", "program": "our DFT code", "known_error": "In our tests on over 100 crystals, our DFT code's and VASP's mean charges of an element differed by 0.01 e in the median, and by about 0.3 e at most, in perchlorates, where our DFT code's match a calculation with all the electrons."}, "notes": ["A Bader charge is not an oxidation state: in a salt it's usually smaller, and in an alloy it also counts how the atoms share the space.", "Our own script averages the atoms' charges, and gives any maximum of the density on a bond between two like atoms of a non-metal or metalloid to those atoms.", "Electrons between the atoms, as in an electride, count as an atom's unless the density has a maximum there."], "structure": {"cell": {"a": 3.603, "c": 5.014}, "sites": [["Ni", "2a", 0, 0, 0], ["As", "2c", "1/3", "2/3", 0.25]], "relaxed_in": "r²SCAN", "starting_structure": "a measured one from the Crystallography Open Database"}, "values": {"mean_charges_e": {"Ni": 0.14, "As": -0.14}, "mean_basin_volumes_Å3": {"Ni": 10.9, "As": 17.3}}, "ground_state": {"method": "r²SCAN", "program": "our DFT code", "energy_above_hull_meV_per_atom": 8, "magnetic_order": "none"}, "run_times": {"this_property": ["Our DFT code, r²SCAN single point with Bader charges (4 atoms, 4,212 k-points): 24 s on 4 vCPUs (AMD EPYC)."]}}